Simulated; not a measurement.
{"formula": "Mo3Se4S2", "space_group": "P3m1", "property": "point defect", "of": {"defect": "S vacancy", "site": ["S", "1b", "1/3", "2/3", 0.2729]}, "method": {"name": "DD-RSH-CAM supercell at one k-point, with the atoms held where r²SCAN+rVV10 left them after a search in PBEsol, and corrected for its size", "program": "VASP 6.6.1, with our DFT code for the band gap and the permittivities, and pydefect 0.10.1 for the correction", "known_error": "Seven anion vacancies' levels were 0.2 eV from measured ones on average."}, "notes": ["Charges from +2 to −2 were calculated, in a supercell of 81 atoms whose images lie 9.8 Å apart. There, at one mean-value k-point, away from Γ, VASP relaxed ten defect structures with PBEsol, and then, with r²SCAN+rVV10, the best at each charge that the defect held. A relaxation stops, often at its first step in the second functional, once it is predicted to gain under 4 meV more in the first or 8 meV in the second, and that gain is counted. One that runs out of steps may have up to 50 meV left. The size correction (after Kumagai and Oba) uses a static permittivity taken as 5.6 to 15.5 by axis. In our DFT code's perturbation theory with r²SCAN a polar vibration is too near zero in frequency to fix the permittivity, and that vibration is taken as real and very soft. Of two sites it is on the one that is lowest at a charge of +2, by 0.01 eV in PBEsol. Its other charges were started only there, and on another site its levels may differ."], "caution": "The crystal's structure or ground state is in some doubt; see the notes after the results.", "values": {"host_band_gap_eV": 0.91, "stable_charges": [0, -1], "transition_levels": [{"charges": "0/-1", "above_valence_band_eV": 0.6, "below_conduction_band_eV": 0.31}]}, "structure": {"cell": {"a": 3.258, "c": 19.924}, "sites": [["Mo", "1a", 0, 0, 0], ["Mo", "1a", 0, 0, 0.3496], ["Mo", "1b", "1/3", "2/3", 0.6691], ["Se", "1a", 0, 0, 0.5852], ["Se", "1a", 0, 0, 0.7532], ["Se", "1b", "1/3", "2/3", 0.084], ["Se", "1b", "1/3", "2/3", 0.916], ["S", "1b", "1/3", "2/3", 0.2729], ["S", "1b", "1/3", "2/3", 0.4265]], "relaxed_in": "r²SCAN+rVV10", "starting_structure": "a calculated one from the Alexandria database"}, "ground_state": {"method": "r²SCAN+rVV10", "program": "our DFT code", "energy_above_hull_meV_per_atom": 20, "magnetic_order": "none"}, "notes_on_the_results": {"notes": ["VASP then ran DD-RSH-CAM on two of the defect's structures and on the perfect cell, with the atoms held. Those are the states that were stable in r²SCAN or might become so, and the hybrid hasn't tested any other charge. The valence-band top is the perfect cell's highest level, moved by r²SCAN's step from its k-point to the true top, and the gap of 0.9 eV is DD-RSH-CAM's by our DFT code. DD-RSH-CAM's share of exact exchange falls from 100% at short range to 8% at long range, which is the inverse of the crystal's electronic permittivity, and is half way between at 0.4 Å. Where a band edge is made of d levels whose shell isn't full, DD-RSH-CAM's gap can be far too wide: by 1 to 3 eV in the monoxides from MnO to NiO (Liu et al., 2020, J. Phys.: Condens. Matter 32, 015502). In our tests it is 0.7 eV too wide in TiO₂, whose shell is empty, and in LiCoO₂, whose cobalt has no moment, it is 6.5 eV where HSE06 gives 4.2.", "As the Fermi level rises through the gap, the defect's charge goes from 0 to −1. (0/−1) lies 0.60 eV above the valence-band top and 0.31 eV below the conduction-band bottom. No positive state was found to be stable in the gap.", "Counting from the valence-band top, the study from r²SCAN+rVV10's energies, in HSE06's gap of 0.9 eV, has (0/−1) at 0.71 eV. That puts (0/−1) 0.15 eV below HSE06's conduction-band bottom.", "At a charge of 0, its 3 nearest Mo (at first 2.42 Å away) move by under 0.05 Å on average. At a charge of −1, with one unpaired electron and 79% of the atoms' spin on three Mo, its 3 nearest Mo (at first 2.42 Å away) move by under 0.05 Å on average.", "The remaining notes are on the crystal's structure and ground state.", "The crystal lies 20 meV per atom above another structure of this formula, one from our own calculations in space group Cmcm.", "At its size, the gap in r²SCAN+rVV10 is typically 20 to 40% too narrow, by our tests, and can be under half the real one."]}, "run_times": {"this_property": ["Our DFT code, r²SCAN DFPT permittivity and Born charges with their ground state (9 atoms, 288 k-points, further k-points of its own for the field's response): 33 s on 16 vCPUs (AMD EPYC).", "Our DFT code, RPA@r²SCAN dielectric matrix at one q-point with its ground state (9 atoms, 9 k-points, 764 empty bands, 150 eV screening cutoff): 31 s on 16 vCPUs (Intel Xeon).", "Our DFT code, DD-RSH-CAM single point, 2 runs (9 atoms, 144 k-points): 44 to 96 s each on 16 vCPUs.", "Our DFT code, DD-RSH-CAM's screened stand-in single point with band energies (9 atoms, 144 k-points, bands at 3 k-points): 2.8 min on 16 vCPUs (Intel Xeon).", "Our DFT code, r²SCAN single point, 2 runs (9 atoms): 12 s (98 k-points) and 15 s (288 k-points) on 4 vCPUs (AMD EPYC).", "Our DFT code, r²SCAN single point with band energies, 3 runs (9 atoms, 144 k-points): from 11 s (bands at 9 k-points) to 27 s (bands at 105 k-points) on 4 vCPUs (AMD EPYC), summing to 55 s.", "Our DFT code, HSE06 single point with band energies (9 atoms, 144 k-points, bands at 2 k-points): 2.6 min on 16 vCPUs (Intel Xeon).", "Our DFT code, HSE06 single point (9 atoms, 144 k-points): 35 s on 16 vCPUs (AMD EPYC).", "Our DFT code, r²SCAN single point with band energies (9 atoms, 144 k-points, bands at 4 k-points): 8 s on 4 vCPUs (Intel Xeon).", "Our DFT code, r²SCAN DFPT Γ-point phonons, permittivity and Born charges with their ground state (9 atoms, 288 k-points, further k-points of its own for the field's response): 38 s on 16 vCPUs (AMD EPYC).", "pydefect, finite-size charge corrections, 11 runs: 2 to 4 s each on 4 vCPUs, summing to 33 s.", "Its runs, timed or not, include those on the perfect crystal, and the semilocal search for the defect's structures."]}}